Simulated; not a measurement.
{"formula": "DyNi2Ge2", "space_group": "I4/mmm", "property": "optical response and colour of a metal", "method": {"name": "r²SCAN", "program": "our DFT code", "known_error": "In our tests on 21 metals, its reflectance near 633 nm missed the measured one by 4 percentage points in the median, but by 19 to 28 in copper, TiN and AuAl₂, and in an earlier test by 38 in VN."}, "notes": ["The spectrum is that of independent particles, without local fields or spin–orbit coupling. The free electrons' damping isn't calculated, but taken as 0.1 eV. The transitions between bands are smeared by 0.1 eV, and their lifetimes, which would smooth peaks and dips, are left out.", "A reflectance is a flat surface's at normal incidence, and the colour is that of its mirror reflection in daylight. They and ε are means over polarisations. The film is free-standing and has that mean ε, and the sunlight is AM1.5G. The sphere is far smaller than the wavelength, and a value for a range is a mean over photon energy. The dip is the lowest clear local minimum from 390 to 750 nm, and its place is only rough.", "The 4f electrons of Dy are held in the core, so every transition from or to them is missing.", "The lowest plasmon is taken as the first energy at which ε₁ rises through zero with an ε₂ under 2, or under 5 if that zero is sharp. The strongest peak of energy loss can lie far higher. Over 8 eV ε₁ often grazes zero, so the plasmon can be many eV wide, and another zero could have counted. Its energy hasn't been tested against measurement.", "The remaining notes are on the crystal's structure and ground state.", "Dy is calculated as trivalent, with its 4f electrons held in the core, so their moment and levels are left out. Its PAW file is pslibrary's, regenerated with an added f projector that was set by agreement with VASP."], "values": {"unscreened_plasma_energy_of_free_electrons_eV": 4.97, "least_unscreened_plasma_energy_over_polarisations_eV": 4.48, "polarisation_of_plasmon_and_onset": "along c", "lowest_plasmon_eV": 16.64, "interband_onset_eV": null, "reflectance_percent": {"450 nm": 40, "550 nm": 38, "633 nm": 42, "650 nm": 44}, "permittivity_at_633_nm": {"ε1": -0.26, "ε2": 9.6}, "dip_in_reflectance": {"wavelength_nm": 580, "reflectance_percent": 36}, "interband_ε2": {"0.5 eV": 55, "0.75 eV": 31, "1 eV": 20, "1.25 eV": 13, "1.5 eV": 11, "2 eV": 9.0, "3 eV": 9.6, "5 eV": 9.4}, "plasmonic_quality_−ε1/ε2_at_633_nm": 0.03, "colour_CIELAB": {"L*": 68, "a*": 1, "b*": -2, "C*": 2}, "sunlight_absorbed_by_an_opaque_piece_percent": 44, "daylight_through_a_10_nm_film_percent": 40, "width_of_hyperbolic_range_eV": 0.0, "absorption_of_a_small_sphere_in_water_um2_per_um3": {"400 to 700 nm": 20, "700 to 1350 nm": 8.5}, "mean_interband_ε2_from_800_to_2500_nm": 23}, "structure": {"cell": {"a": 4.035, "c": 9.709}, "sites": [["Dy", "2a", 0, 0, 0], ["Ni", "4d", 0, 0.5, 0.25], ["Ge", "4e", 0, 0, 0.3707]], "relaxed_in": "r²SCAN", "starting_structure": "a calculated one from the Materials Project"}, "ground_state": {"method": "r²SCAN", "program": "our DFT code", "energy_above_hull_meV_per_atom": 0, "magnetic_order_without_4f_moments": "none"}, "repeats": [{"of": "a metal's optical spectrum", "report": ["Where the record gives no value, any figure that this repeat has for it isn't a value either.", "Optical spectrum by independent particles, in VASP with r²SCAN, on the structure that r²SCAN relaxed in our DFT code, without local fields or spin–orbit coupling. It takes from our DFT code what the highest bands add to ε₁. The free electrons' damping isn't calculated, but taken as 0.1 eV. VASP smears the transitions by 0.2 eV, against 0.1 in our DFT code, so more of the lowest ones' absorption can show at 0.5 eV.", "The free electrons' plasma energy is 5.01 eV (4.5 across c and 5.9 along c). The plasmon is given for light polarised along c, where the crystal conducts best. That polarisation's ε₁ first rises through zero at 1.98 eV, but with an ε₂ of 6.1 that is too damped to count as a plasmon. The lowest zero that is sharp, or has little loss, is the plasmon at 16.51 eV.", "The transitions between bands give a mean ε₂ of 53 at 0.5 eV, 20 at 1 eV, 9.4 at 2 eV, 9.8 at 3 eV and 9.3 at 5 eV. For light polarised along c, their ε₂ is already over 1 at 0.3 eV, the lowest energy that is looked at, so no onset is given. A clear window, in which it stays under 1 just above the plasmon, is looked for only where the plasmon lies under 5 eV.", "At 633 nm (1.96 eV) the mean ε is 0.21 + 9.8i, which carries no surface plasmon at this wavelength, so that the quality −ε₁/ε₂ counts as 0, and a flat surface reflects 41%, as a mean over polarisations. By axis, ε is 0.51 + 12i across c and −0.38 + 6.0i along c. By axis it reflects 44% across c and 35% along c, a contrast of 9 points.", "It reflects 40% at 450 nm, 38% at 550 nm and 43% at 650 nm. In daylight that is a lightness L* of 69, with a* = 1 (red is positive and green negative) and b* = −1 (yellow is positive and blue negative), for a chroma of 2.", "An opaque piece absorbs 45% of sunlight (AM1.5G), and a free film 10 nm thick, with its ε averaged over directions, would pass 40% of daylight.", "A sphere of it in water, far smaller than the wavelength, has a cross-section for absorption, in μm² for each μm³, of 20 from 400 to 700 nm and 8.5 from 700 to 1350 nm, as means over photon energy. Between 0.5 and 5 eV its most prominent peak is at 1.85 eV, where it is 21 and ε is −2.6 + 5.8i for the polarisation that absorbs most. By 5 eV it has risen further, to 40. The sphere's plasmon needs ε₁ near −3.5 and a small ε₂.", "From 800 to 2500 nm the transitions between bands give a mean ε₂ of 24. Within that range their ε₂ is 53 at 0.5 eV, 33 at 0.75 eV, 20 at 1 eV, 13 at 1.25 eV and 11 at 1.5 eV.", "From 1.89 eV to 1.97 eV, ε₁ is negative for one polarisation and positive for another, and that is the widest of several such stretches. But to count as hyperbolic it has to be larger in size than ε₂ in both, and no such range is 0.05 eV wide. Within that stretch it comes nearest at 1.96 eV, where ε is 0.52 + 12i across c and −0.36 + 6.0i along c.", "These values are from the mean of the spectra on several k-meshes, whose plasma energies are 4.9, 5.0 and 5.1 eV.", "The f projector that our DFT code uses for Dy was set by agreement with VASP, so the two codes aren't wholly independent here."]}], "notes_on_the_results": {"notes": ["The free electrons' plasma energy is 4.97 eV (4.5 across c and 5.8 along c). The plasmon is given for light polarised along c, where the crystal conducts best. That polarisation's ε₁ first rises through zero at 1.98 eV, but with an ε₂ of 5.8 that is too damped to count as a plasmon. The lowest zero that is sharp, or has little loss, is the plasmon at 16.64 eV.", "Up to 8 eV, the mean ε₂ of the transitions between bands has local peaks of 11 at 2.5 eV and 11 at 5.8 eV. For light polarised along c, the ε₂ of the transitions between bands is already over 1 at 0.3 eV, the lowest energy that is looked at, so no onset is given. A clear window, in which it stays under 1 just above the plasmon, is looked for only where the plasmon lies under 5 eV.", "At 633 nm, by axis, ε is −0.16 + 12i across c and −0.45 + 5.7i along c. Depending on the polarisation, it reflects 45% across c and 35% along c, a contrast of 10 points.", "Between 0.5 and 5 eV, a small sphere of it in water absorbs with its most prominent peak at 1.86 eV, where its cross-section for each volume is 22 μm² per μm³ and ε is −2.6 + 5.5i for the polarisation that absorbs most. By 5 eV that cross-section has risen further, to 39. The sphere's plasmon needs ε₁ near −3.5 and a small ε₂.", "From 7.10 eV to 7.24 eV, ε₁ is negative for one polarisation and positive for another. But to count as hyperbolic it has to be larger in size than ε₂ in both, and no such range is 0.05 eV wide. Within that stretch it comes nearest at 7.16 eV, where ε is 0.12 + 7.4i across c and −3.4 + 7.1i along c."]}, "run_times": {"this_property": ["Our DFT code, r²SCAN single point with independent-particle optics (5 atoms, 864 k-points, 40 empty bands): 5.8 min on 4 vCPUs (AMD EPYC)."]}}